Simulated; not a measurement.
{"formula": "Y4Ru3Ag", "space_group": "P4/mmm", "property": "orbital make-up of the electronic states", "method": {"name": "r²SCAN, with Löwdin's projections of the states", "program": "our DFT code", "known_error": "In our tests on 61 crystals, our DFT code and VASP agreed within 0.05 eV on a centre and 1 point on a share nine times in ten, but another choice of orbitals often changes a share by 10 to 60% of itself, and typically moves a centre by 0.1 eV, or by 0.3 for an early metal's d and 0.7 for a metal's p."}, "notes": ["Our DFT code projects the states on free atoms' orbitals, made orthogonal by Löwdin's method, and our own script averages over energy, so counts and shares are approximate.", "A shell's centre is the mean energy of the middle 80% of its filled states, over all its element's atoms, and its marks are the means around their 10% and 90% points. Its count includes its share of the bonds, so a formally empty shell has one too.", "Energies are from the Fermi level, and states are counted down to −12 eV, or −17 for Y 4d. A shell may have gaps between its marks, so its centre is a mean and needn't be a level. Weight in a distant band can pull a mark far out, and the centre too.", "Densities of states are of both spins, and are converged to about 5%, except beside narrow peaks and in dips. Those at the Fermi level are averaged over about 0.1 eV, so beside a steep edge they take in its tail.", "The rest of the states lies in shells that aren't named, such as most elements' outer s, or in no orbital, as between the atoms. Most metals' empty p shells aren't projected on, so their neighbours' counts and shares take in part of that weight.", "The d shell of Y is wide enough to take in part of the neighbours' states, so its weight in the filled states and at the Fermi level can be too high."], "caution": "The crystal's structure or ground state is in some doubt; see the notes after the results.", "values": {"filled_shells": {"Y 4d": {"electrons_per_atom": 2.1, "centre_eV": -1.82, "lower_mark_eV": -3.6, "upper_mark_eV": -0.5}, "Ru 4d": {"electrons_per_atom": 7.5, "centre_eV": -1.49, "lower_mark_eV": -2.6, "upper_mark_eV": -0.7}, "Ag 4d": {"electrons_per_atom": 9.7, "centre_eV": -5.39, "lower_mark_eV": -5.5, "upper_mark_eV": -5.1}}, "states_at_the_fermi_level_per_eV_per_atom": 0.41, "mean_states_per_eV_per_atom_in_ranges_from_the_fermi_level": {"−1.5 to 0 eV": 1.5, "−0.3 to 0 eV": 0.48, "0 to 0.3 eV": 0.32, "0 to 1.5 eV": 0.48}, "shares_at_the_fermi_level_percent": {"Y 4d": 42, "Ru 4d": 32, "Ag 4d": 1, "the rest": 25}, "states_at_the_fermi_level_per_eV_per_atom_of_its_element": {"Y 4d": 0.34, "Ru 4d": 0.35, "Ag 4d": 0.034}}, "structure": {"cell": {"a": 4.861, "c": 6.913}, "sites": [["Y", "4i", 0, 0.5, 0.2398], ["Ru", "1a", 0, 0, 0], ["Ru", "1b", 0, 0, 0.5], ["Ru", "1c", 0.5, 0.5, 0], ["Ag", "1d", 0.5, 0.5, 0.5]], "relaxed_in": "r²SCAN", "starting_structure": "a calculated one from the Alexandria database"}, "ground_state": {"method": "r²SCAN", "program": "our DFT code", "energy_above_hull_meV_per_atom": 15, "magnetic_order": "none"}, "notes_on_the_results": {"notes": ["Within 1.5 eV of the Fermi level the density of states, per eV and atom and averaged over about 0.1 eV, is highest (2.94) at −1.40 eV. It stays above half of that from −1.68 to −0.68 eV, which reaches beyond those 1.5 eV. Within 1.5 eV of the Fermi level it is lowest (0.28) at +0.20 eV.", "The remaining notes are on the crystal's structure and ground state.", "Another structure of this formula, one built by analogy with a form of Tm₄Ru₃Ag, in space group P4/mmm too but with its atoms arranged differently, lies 5 meV per atom below the crystal."]}, "run_times": {"this_property": ["Our DFT code, r²SCAN single point with density of states (8 atoms, 245 k-points, 1,960-point k-mesh for the density of states): 13 s on 16 vCPUs (AMD EPYC)."]}}